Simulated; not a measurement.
{"formula": "C3H3AgN2O3S", "space_group": "P2_1/c", "property": "relaxed structure and formation energy", "method": {"name": "r²SCAN+rVV10", "program": "dft", "known_error": "On molecular and organic crystals with hydrogen in our tests, none with a Hubbard U, it put 14 formation energies 0.1 eV per atom below their measured enthalpies, and made volumes 5% too small, on average. Its competing phases and elements may have used any of our builds. Put on one zero, their energies agreed within 0.13 meV per atom in nine of ten, but about one magnetic run in fifty ended in another state."}, "notes": ["The hull is built from a list of measured and predicted phases of these elements, in the same method. Most of those were relaxed by a learned potential and then loosely by DFT, which in a few left the potential's cell as it was.", "In our tests the cohesive energies of 22 transition metals missed by 0.4 eV per atom on average, and a compound carries its elements' errors in proportion.", "The formation energy leaves out zero-point energy, which matters with so much hydrogen, and in our tests those of compounds rich in N–H bonds lay 0.06 to 0.19 eV per atom below their measured enthalpies.", "An organic compound can lie far above the hull and still keep, since its bonds change only over high barriers.", "The groups are judged by their atoms' distances, and leave out bonds to metals.", "A label such as Ag1 counts that element's sites, in the structure's order.", "The formation energy is relative to fcc Ag, graphite, O₂ molecules, N₂ molecules, H₂ molecules and orthorhombic S₈.", "Our list of phases has no other structure of this formula, so none was compared.", "r²SCAN+rVV10 puts Cu's and Ag's filled d levels too high, so such a compound's gap is typically 0.6 to 1.1 eV too narrow, and can close."], "caution": "Some of these results are doubtful; see the notes after them.", "values": {"formation_energy_eV_per_atom": -0.38, "energy_above_hull_meV_per_atom": 284, "cohesive_energy_eV_per_atom": 4.57, "band_gap_eV": 3.58, "gap_is_direct": false, "least_direct_gap_eV": 3.69, "density_g_per_cm3": 3.08, "volume_Å3_per_atom": 10.58, "magnetic_order": "none", "covalent_groups_of_non_metals_per_formula_unit": {"C3H3N2O3S": 1}, "dimensions_of_bonding": 2, "is_polar": false, "nearest_neighbours_Å": {"N–H": 1.02, "C–H": 1.08, "C–N": 1.33, "C–C": 1.39, "O–S": 1.46, "Ag–N": 2.11, "Ag–O": 2.36}, "neighbours": {"Ag1": "2 N at 2.11 Å (180° apart) and 2 O at 2.75 Å [AgN₂O₂, flat, with angles of 81, 99 and 180°]", "Ag2": "4 O (2 at 2.36 and 2 at 2.37 Å) [AgO₄ square, angles 87 to 93°]", "C1 and C3": "1 H at 1.08 Å, 1 N at 1.33 to 1.34 Å and 1 C at 1.39 to 1.40 Å (N–C–C 107 to 110°)", "C2": "2 C at 1.39 and 1.40 Å (106° apart) and 1 S at 1.75 Å", "O1": "1 S at 1.46 Å and 1 Ag at 2.75 Å (S–O–Ag 134°)", "O2 and O3": "1 S at 1.47 Å and 1 Ag at 2.36 to 2.37 Å (S–O–Ag 120 to 124°)", "N1": "1 C at 1.33 Å, 1 N at 1.35 Å (C–N–N 106°) and 1 Ag at 2.11 Å", "N2": "1 H at 1.02 Å, 1 C at 1.34 Å and 1 N at 1.35 Å (C–N–N 112°)", "H1 and H3": "1 C at 1.08 Å", "H2": "1 N at 1.02 Å, facing 1 O at 2.02 Å (N–H···O 140°)", "S": "3 O (1 at 1.46 and 2 at 1.47 Å) and 1 C at 1.75 Å"}, "shortest_distances_of_other_pairs_Å": {"Ag–Ag": 3.52}, "lowest_mixture_of_other_formulas": [{"formula": "C3H3O3N3", "space_group": "C2/c", "share_of_atoms": 0.538, "formation_energy_eV_per_atom": -0.711, "structure_is_from": "the Materials Project"}, {"formula": "NH4HCO3", "space_group": "Pccn", "share_of_atoms": 0.192, "formation_energy_eV_per_atom": -0.965, "structure_is_from": "the Materials Project"}, {"formula": "AgS2", "space_group": "Pa-3", "share_of_atoms": 0.077, "formation_energy_eV_per_atom": -0.093, "structure_is_by_analogy": true}, {"formula": "Ag2S", "space_group": "P2_1/c", "share_of_atoms": 0.077, "formation_energy_eV_per_atom": -0.107, "structure_is_from": "the Materials Project"}, {"formula": "CO2", "space_group": "Pa-3", "share_of_atoms": 0.058, "formation_energy_eV_per_atom": -1.384, "structure_is_from": "the Materials Project"}, {"formula": "C", "share_of_atoms": 0.058}], "energy_above_that_mixture_meV_per_atom": 284}, "measured": ["Measured at 298 K: a = 7.554 Å, b = 5.422 Å, c = 14.260 Å and β = 90.59° (Fernando et al., CrystEngComm, 2011; COD 7207137). The relaxed volume is 5.8% smaller. In the measured cell, the relaxed fractional coordinates put every atom but H within 0.14 Å of its measured place, and every H within 0.26 Å. A measured place of H is often rough, above all where it was found with X-rays, which hardly see H and put it too near the atom that it is bonded to.", "Measured: volume 11.23 Å³/atom (298 K, diffraction)."], "structure": {"cell": {"a": 7.039, "b": 5.471, "c": 14.291, "beta": 90.9}, "sites": [["Ag", "2a", 0, 0, 0], ["Ag", "2b", 0.5, 0, 0], ["C", "4e", 0.1558, 0.0496, 0.2086], ["C", "4e", 0.2527, 0.5907, 0.7759], ["C", "4e", 0.2854, 0.6854, 0.2337], ["O", "4e", 0.175, 0.5691, 0.9531], ["O", "4e", 0.3556, 0.2401, 0.8817], ["O", "4e", 0.5019, 0.6433, 0.9055], ["N", "4e", 0.1299, 0.5807, 0.6308], ["N", "4e", 0.2081, 0.6985, 0.1478], ["H", "4e", 0.1045, 0.2348, 0.2128], ["H", "4e", 0.2182, 0.5787, 0.0934], ["H", "4e", 0.3567, 0.5243, 0.2599], ["S", "4e", 0.3258, -0.005, 0.3886]], "relaxed_in": "r²SCAN+rVV10", "before_relaxation": {"source": "a measured one from the Crystallography Open Database", "space_group": "P2_1/c", "cell": {"a": 7.554, "b": 5.422, "c": 14.26, "beta": 90.59}, "sites": [["Ag", "2a", 0, 0, 0], ["Ag", "2b", 0.5, 0, 0], ["C", "4e", 0.1532, 0.0538, 0.2104], ["C", "4e", 0.2518, 0.5828, 0.7761], ["C", "4e", 0.2914, 0.7004, 0.2312], ["O", "4e", 0.1828, 0.5676, 0.9537], ["O", "4e", 0.3479, 0.234, 0.8841], ["O", "4e", 0.4851, 0.6369, 0.9038], ["N", "4e", 0.134, 0.5715, 0.6312], ["N", "4e", 0.2178, 0.7122, 0.1453], ["H", "4e", 0.1076, 0.2106, 0.221], ["H", "4e", 0.2235, 0.5962, 0.1044], ["H", "4e", 0.3569, 0.5699, 0.2558], ["S", "4e", 0.3209, 0.0009, 0.389]]}}, "notes_on_the_results": {"notes": ["DFT reaches this structure both by itself and after a learned potential has taken the relaxation's first steps. No distortion of lower symmetry was looked for, except any that an order of spins or orbitals brings, so the crystal may be unstable against one.", "Its volume ends 6% smaller and its cell's a ends 7% shorter than in the measured structure from which it began. The calculation leaves out thermal and zero-point expansion.", "Through its 2 O and 2 N, Ag1 shares corners with 2 S. Through its 4 O, Ag2 shares corners with 4 S. Through its 3 O, S shares corners with 3 Ag. That count leaves out C.", "The strongest bonds, judged by their lengths, form layers, and the shortest contact between those is O–H at 2.02 Å. Between atoms other than H it is Ag–O at 2.75 Å.", "The relaxed crystal is itself among the listed phases, and the Materials Project or the COD lists a sample in its space group.", "No moments survive from a start with parallel spins.", "The band gap is indirect, from the zone-boundary point k = (0, 0.5, 0.5) to the zone-boundary point k = (0.5, 0, 0). The least direct gap lies at the zone-boundary point k = (0.5, 0, 0). Here k is in the reciprocal axes of the conventional cell."]}, "run_times": {"relaxation_and_ground_state": ["The learned potential PET-MAD, first guess at the structure, which DFT may not use (52 atoms): 24 s on 4 vCPUs (AMD EPYC).", "r²SCAN+rVV10 single point, 2 runs (52 atoms, 18 k-points, spin-polarised): 12 to 15 s each on 16 vCPUs (AMD EPYC).", "r²SCAN+rVV10 relaxation, 4 runs (52 atoms): from 17 s (12 k-points, 7 steps) to 33 s (18 k-points, 12 steps) on 16 vCPUs (AMD EPYC), summing to 96 s.", "r²SCAN+rVV10 single point with band energies, 2 runs (52 atoms, 24 k-points): 14 s (bands at 22 k-points) and 22 s (bands at 50 k-points) on 16 vCPUs (AMD EPYC).", "Together these used 44 vCPU-minutes."]}}